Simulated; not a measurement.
{"formula": "NaSmP2S6", "space_group": "P2_1/c", "property": "relaxed structure and ground state", "method": {"name": "vdW-DF-cx", "program": "VASP 6.6.1", "in_general": "The crystal is relaxed with density functional theory in VASP, a plane-wave PAW code, using vdW-DF-cx, a nonlocal van der Waals functional, with spin. DFT starts from a learned potential's guess (PET-MAD or PET-OMat) where that lies near the starting structure, and from the starting structure too where the guess goes far. A few collinear magnetic orders are tried wherever a moment survives, and the relaxation keeps the starting symmetry unless such an order lowers it. All this is at 0 K, for perfectly ordered crystals, without zero-point energy, spin–orbit coupling or a Hubbard U. VASP gives the energies, forces and stresses, and our own optimiser moves the atoms and the cell, with the stress corrected for the finite cutoff.", "caveats": ["Sm's empty 4f level may really lie below the conduction band, and narrow the gap.", "Holding 4f in the core can leave false steps in formation energy against La and Lu, which keep it in the valence. We haven't measured them in vdW-DF-cx. A frozen 4f shell overstates the lanthanides' contraction. In our r²SCAN tests against measured cells, insulators' volumes were typically 2% too large with Pr or Nd and 1 to 2% too small with Dy to Tm, against 0.5% too large with Y, La or Lu.", "Our PAW files hold the 4f electrons of Sm in the core, as those of a trivalent ion, so its 4f moments and levels are left out unless a method treats that shell by name."]}, "notes": ["Sm is calculated as trivalent, with its 4f electrons held in the core, so their moment and levels are left out."], "values": {"volume_Å3_per_atom": 21.48, "density_g_per_cm3": 3.31, "formation_energy_eV_per_atom": -0.986, "band_gap_eV": 2.72, "least_direct_gap_eV": 2.79, "magnetic_order_without_4f_moments": "none"}, "structure": {"cell": {"a": 11.514, "b": 7.299, "c": 10.99, "beta": 111.52}, "sites": [["Na", "4e", 0.1421, 0.1091, 0.3775], ["Sm", "4e", 0.3445, 0.6099, 0.5886], ["P", "4e", 0.1916, 0.6165, 0.248], ["P", "4e", 0.3247, 0.1036, 0.7501], ["S", "4e", 0.0878, 0.5062, 0.3416], ["S", "4e", 0.1157, 0.7002, 0.0594], ["S", "4e", 0.214, 0.2029, 0.131], ["S", "4e", 0.3077, 0.6812, 0.8532], ["S", "4e", 0.4089, 0.1901, 0.9394], ["S", "4e", 0.4512, 0.5239, 0.1859]], "relaxed_in": "vdW-DF-cx", "starting_structure": "a measured one from the Crystallography Open Database", "before_relaxation": {"space_group": "P2_1/c", "cell": {"a": 11.579, "b": 7.299, "c": 11.072, "beta": 111.3}, "sites": [["Na", "4e", 0.1397, 0.109, 0.3791], ["Sm", "4e", 0.3461, 0.6099, 0.5906], ["P", "4e", 0.1927, 0.6145, 0.2493], ["P", "4e", 0.3232, 0.1036, 0.7495], ["S", "4e", 0.0879, 0.5068, 0.3385], ["S", "4e", 0.1191, 0.7004, 0.0651], ["S", "4e", 0.216, 0.2029, 0.1333], ["S", "4e", 0.307, 0.6853, 0.8547], ["S", "4e", 0.407, 0.1877, 0.9356], ["S", "4e", 0.4491, 0.5197, 0.1857]]}}, "measured": ["Measured at an unlisted temperature: a = 11.579 Å, b = 7.299 Å, c = 11.072 Å and β = 111.30° (Goh et al., Journal of Solid State Chemistry 160, 195, 2001; COD 1526110). The relaxed volume is 1.4% smaller. In the measured cell, the relaxed fractional coordinates put every atom within 0.07 Å of its measured place."], "notes_on_the_results": {"notes": ["Relaxed NaSmP₂S₆: space group P2_1/c, 40 atoms in the primitive cell, 21.48 Å³ per atom, 3.31 g/cm³", "Neighbours: Na has 8 S at 2.93 to 3.35 Å. Sm has 9 S at 2.86 to 3.29 Å. P1 and P2 have 3 S at 2.01 to 2.06 Å and 1 P at 2.21 Å. S1 has 1 P at 2.01 Å, 2 Na at 2.95 and 2.96 Å and 1 Sm at 3.29 Å. S2 and S3 have 1 P at 2.03 Å, 1 Sm at 2.86 to 2.89 Å and 2 Na at 2.94 to 3.35 Å. S4 and S5 have 1 P at 2.04 to 2.05 Å, 2 Sm at 2.90 to 3.13 Å and 1 Na at 2.93 to 3.24 Å. S6 has 1 P at 2.06 Å and 2 Sm at 2.89 and 2.97 Å. The shortest Sm–P distance is 3.50 Å and Na–P 3.57 Å.", "Formation energy: −0.986 eV per atom, from bcc Na (space group Im-3m), rhombohedral Sm (space group R-3m), black P (space group Cmce; measured enthalpies usually start from red P or else from white P, which lies higher) and orthorhombic S₈ (space group Fddd).", "Holding 4f in the core can leave false steps in formation energy against La and Lu, which keep it in the valence. We haven't measured them in vdW-DF-cx. A frozen 4f shell overstates the lanthanides' contraction. In our r²SCAN tests against measured cells, insulators' volumes were typically 2% too large with Pr or Nd and 1 to 2% too small with Dy to Tm, against 0.5% too large with Y, La or Lu. Sm's empty 4f level may really lie below the conduction band, and narrow the gap.", "Magnetism: no moments survive from a start with parallel spins. Sm's 4f moment is left out, since its 4f electrons are held in the core.", "Band gap (vdW-DF-cx): 2.72 eV, indirect, from a point near k = (0.33, 0.33, −0.42) to a point near k = (0.11, 0, −0.25). The least direct gap is 2.79 eV, at Γ. Here k is in the reciprocal axes of the conventional cell."]}, "run_times": {"this_calculation": ["The learned potential PET-OMat, first guess at the structure, which DFT may not use (40 atoms): 16 s on 4 vCPUs (AMD EPYC).", "VASP, vdW-DF-cx single point, 2 runs (40 atoms): 2.6 min (9 k-points, spin-polarised, light settings) and 3.5 min (24 k-points) on 32 vCPUs (AMD EPYC).", "The learned potential PET-OMat, finite-difference Hessian to precondition DFT's relaxation (40 atoms): 12 s on 4 vCPUs (AMD EPYC).", "VASP, vdW-DF-cx relaxation (40 atoms, 9 k-points, 5 steps): 7.2 min on 32 vCPUs (Intel Xeon).", "VASP, vdW-DF-cx single point with band energies (40 atoms, 18 k-points, bands at 91 k-points): 13 min on 32 vCPUs (AMD EPYC).", "Together these used 14 vCPU-hours."]}}